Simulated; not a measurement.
{"material": "amorphous SiO₂/largely crystalline HfO₂ with an oxide layer of 75% Tc and 25% Ba", "family": "dipole layers between amorphous silica and largely crystalline hafnia", "design": {"dopant": "Tc", "codopant": "Ba", "share": 25}, "added_cations_1e14_per_cm2": {"Ba": 1.81, "Tc": 5.44}, "method": "Learned potentials made this structure. NEP89 quenched the two films, and PET-MAD relaxed them, and then, with every mass set to 25 u, melted the middle of the stack at 5000 K, held it at 3200 K for 4.5 ps, cooled it to 1400 K in 9 ps and then to 100 K, and relaxed it. r²SCAN at 500 eV (PAW, Γ point, dipole correction) then relaxed it for up to 12 steps, towards 0.12 eV/Å. Atoms tagged 0 stayed where the potentials put them, and those tagged 2 moved as one body. The undoped stacks' and crystalline oxides' values were calculated beforehand in the DFT code, with the same PAW files. A threshold shift is the vacuum step of a blank, which is the same stack with a layer of HfO₂, less this stack's. In trials with Tc alone, no chain of bonds joined the silica to the hafnia in 8 of 11 cells. The shift of such a cell is that of two separate faces with the oxide between them, and not of a bonded gate stack.", "check_against_measurements": "This method missed its check: for six elements, differences between mean shifts were 0.32 V off, where 0.25 was allowed and predicting no change gives 0.44. That supports a large change's direction, and not its size. The other quantities are unchecked. No measured shift was compared for Ba. No measured shift was compared for Tc.", "limits": "There is no silicon channel, gate metal or fixed charge, and the layer was put at the interface by hand. The potentials have no explicit long-range electrostatics. PET-MAD's energies favour large dipoles more than r²SCAN's do, so it probably exaggerates differences between layers. The slab's free faces can set its gap. The melt's height is fixed by an assumed volume for each oxide, which the added thickness mostly repeats.", "note": "This is one small glass. Its step scatters from glass to glass by 0.6 to 1.2 V, depending on the layer, so only the mean of many is a prediction. A state's shares are as the DFT code divides it among the atoms, and another division would give other shares.", "zero_of_the_shifts": "The blank only adds HfO₂ to HfO₂, which should shift nothing, yet its vacuum step lies 0.26 ± 0.05 V from that of the stack with no layer, for an unknown cause. So the zero of these shifts is unsure by about that much, and those from the blank were mostly more negative than the measured ones.", "left_out_of_the_mean_because": "the gap was under 0.2 eV", "r2SCAN": {"vacuum_step_hafnia_less_silica_eV": -0.942, "slab_gap_eV": 0.03, "highest_filled_state_shares": {"O": 0.94, "Si": 0.06, "Hf": 0.0, "Ba": 0.0, "Tc": 0.0}, "lowest_empty_state_shares": {"O": 0.46, "Si": 0.0, "Hf": 0.03, "Ba": 0.0, "Tc": 0.52}, "threshold_shift_V": -0.849, "largest_force_left_eV_per_angstrom": 0.099, "dopants": {"Ba": {"effective_coordination_number": 6.4, "oxygen_bond_angstrom": 2.76, "share_of_its_oxygens_on_Si": 0.53, "share_of_its_oxygens_on_Hf": 0.13}, "Tc": {"effective_coordination_number": 4.03, "oxygen_bond_angstrom": 1.724, "share_of_its_oxygens_on_Si": 0.0, "share_of_its_oxygens_on_Hf": 0.52}}, "Si_O_Si_bridges": 47, "oxygens_on_one_Si": 3, "O_O_bonds": 0}, "structure_from_the_learned_potentials": {"cell_angstrom": [10.5, 10.5, 32.0], "elements": "O O Si O Si O Si O O O O Si O Si O O Si O O O O O O Si O O O O Si O O O Si Si Si O O Si O O Si O Si O O Si Si O O Si O Si Si O Si Si O O O O O O O O O O O Si O O Si Si Hf O O Hf O Hf Hf O O O O O O Hf O Hf O O O O O Hf Hf O Hf Hf O O Hf Hf O O Hf Hf Hf O O Hf O Hf O O O O O O Hf Hf O O O Hf O Hf O O O O O O O O O O O O Hf O O O Hf Hf O Ba O Tc Tc O O O O O O O O O Ba O O O Tc O O O Tc Tc O O O O O Tc O", "tags": "1110001100010010101011111100111101111010010011000101000010111001101101012222221122122222112122221221112112112121112222121212112111211111211211211111111111111111111111111111111", "positions_angstrom": [[7.088, 2.714, 10.586], [3.174, 5.207, 10.27], [0.575, 6.24, 11.043], [10.055, 2.446, 9.154], [4.059, 4.326, 6.204], [10.076, 6.903, 7.995], [3.343, 6.072, 11.591], [7.893, 1.289, 12.609], [9.13, 8.247, 6.117], [6.52, 6.773, 7.958], [8.006, 0.011, 6.049], [4.177, 8.098, 9.853], [5.602, 4.932, 6.138], [1.937, 6.441, 5.896], [1.144, 7.32, 9.969], [5.473, 0.71, 6.786], [6.255, 5.436, 12.454], [7.048, 4.171, 8.19], [7.216, 6.848, 12.309], [9.766, 10.467, 7.902], [8.963, 0.38, 10.35], [5.757, 8.305, 10.218], [4.572, 9.99, 12.727], [3.076, 0.492, 9.5], [4.854, 3.386, 9.499], [9.801, 6.889, 11.797], [3.003, 5.303, 5.358], [2.064, 6.485, 7.521], [8.917, 0.188, 11.93], [10.151, 3.516, 15.877], [2.054, 3.201, 9.377], [4.52, 5.449, 12.51], [3.913, 1.186, 6.63], [8.38, 7.639, 11.499], [6.376, 3.912, 9.7], [3.574, 7.627, 11.32], [1.766, 5.913, 12.179], [9.46, 9.825, 6.412], [6.362, 5.168, 10.74], [7.665, 1.368, 8.243], [1.809, 9.397, 6.153], [8.167, 7.753, 9.904], [6.841, 5.403, 7.135], [6.835, 9.361, 8.162], [8.409, 9.15, 12.232], [0.591, 3.319, 10.032], [6.793, 7.977, 9.017], [0.389, 10.054, 5.628], [3.007, 0.001, 5.92], [4.207, 0.889, 12.161], [3.948, 2.685, 5.911], [3.43, 4.07, 9.188], [1.074, 7.456, 8.356], [0.328, 6.162, 5.591], [9.141, 1.09, 8.918], [9.542, 6.713, 6.469], [4.101, 1.133, 10.566], [3.537, 4.511, 7.684], [3.476, 9.468, 9.391], [5.297, 2.042, 12.604], [0.133, 4.847, 10.318], [3.166, 1.264, 8.076], [1.465, 8.93, 7.716], [0.701, 2.668, 11.562], [4.113, 7.074, 8.679], [2.218, 7.992, 5.391], [10.481, 0.36, 12.457], [6.816, 2.487, 12.178], [8.254, 5.712, 6.355], [1.6, 0.537, 10.263], [6.946, 0.243, 7.292], [1.235, 1.112, 11.726], [9.85, 8.73, 26.205], [2.846, 2.232, 24.636], [8.095, 4.636, 26.632], [8.099, 0.822, 25.117], [9.845, 2.235, 24.633], [4.597, 0.822, 25.12], [2.907, 1.55, 22.442], [7.946, 6.258, 23.026], [2.847, 7.48, 24.62], [1.098, 9.874, 26.637], [5.398, 5.752, 17.396], [8.101, 9.879, 26.638], [9.849, 4.953, 24.817], [6.349, 8.731, 26.209], [6.347, 10.207, 24.828], [1.1, 6.068, 25.1], [4.685, 5.937, 22.882], [3.346, 1.993, 20.486], [4.595, 9.878, 26.642], [4.754, 1.161, 22.995], [9.853, 7.481, 24.617], [2.849, 3.486, 26.218], [6.348, 3.489, 26.213], [8.096, 2.193, 26.589], [6.467, 5.348, 21.909], [9.847, 3.487, 26.215], [9.85, 10.207, 24.821], [6.941, 3.903, 19.211], [9.825, 0.223, 22.059], [4.117, 6.011, 18.971], [4.6, 2.191, 26.593], [0.223, 4.108, 20.554], [6.152, 4.858, 15.782], [1.098, 0.821, 25.115], [2.081, 3.592, 20.079], [0.972, 6.205, 22.856], [1.098, 7.432, 26.576], [5.286, 2.705, 19.737], [1.099, 4.63, 26.633], [7.476, 5.891, 18.772], [4.626, 3.451, 15.355], [7.809, 3.695, 22.003], [6.348, 4.954, 24.812], [8.101, 7.438, 26.571], [6.344, 2.233, 24.633], [2.85, 4.951, 24.819], [2.786, 5.444, 22.489], [8.099, 6.071, 25.098], [7.345, 3.126, 16.01], [4.6, 4.635, 26.634], [2.574, 10.233, 18.186], [2.848, 8.729, 26.208], [1.077, 0.798, 22.902], [8.913, 3.417, 20.28], [1.094, 2.188, 26.59], [8.204, 10.106, 18.961], [2.355, 3.538, 22.19], [9.437, 1.61, 20.747], [6.35, 7.484, 24.619], [9.593, 8.736, 21.821], [5.319, 3.64, 21.592], [2.706, 5.576, 20.527], [4.991, 10.347, 19.434], [9.142, 7.513, 18.2], [4.602, 7.437, 26.571], [8.432, 5.974, 20.593], [6.586, 2.059, 22.491], [2.848, 10.205, 24.824], [3.69, 8.029, 15.412], [8.107, 0.797, 22.972], [4.599, 6.07, 25.098], [9.611, 6.866, 22.203], [10.479, 10.472, 17.498], [1.859, 3.594, 14.0], [5.064, 1.908, 17.741], [1.117, 0.449, 18.644], [8.013, 8.807, 17.923], [6.511, 1.49, 20.62], [2.008, 5.814, 15.157], [6.587, 7.902, 18.402], [3.75, 4.04, 18.879], [5.798, 6.065, 20.132], [5.473, 0.672, 15.303], [3.759, 7.902, 19.817], [5.736, 8.82, 21.579], [3.194, 10.043, 21.592], [6.07, 8.686, 14.041], [7.855, 9.277, 16.284], [2.589, 1.29, 12.66], [2.605, 6.745, 17.71], [4.527, 1.824, 16.093], [0.703, 10.299, 20.188], [0.978, 8.263, 15.948], [2.877, 1.452, 15.92], [2.312, 7.255, 16.048], [4.436, 9.295, 20.625], [8.866, 2.238, 18.006], [9.27, 4.621, 18.436], [6.15, 5.922, 14.208], [6.955, 3.95, 12.918], [7.883, 5.377, 16.717], [8.829, 3.582, 16.949], [1.269, 2.23, 18.662]]}, "structure_after_r2SCAN": {"cell_angstrom": [10.5, 10.5, 32.0], "elements": "O O Si O Si O Si O O O O Si O Si O O Si O O O O O O Si O O O O Si O O O Si Si Si O O Si O O Si O Si O O Si Si O O Si O Si Si O Si Si O O O O O O O O O O O Si O O Si Si Hf O O Hf O Hf Hf O O O O O O Hf O Hf O O O O O Hf Hf O Hf Hf O O Hf Hf O O Hf Hf Hf O O Hf O Hf O O O O O O Hf Hf O O O Hf O Hf O O O O O O O O O O O O Hf O O O Hf Hf O Ba O Tc Tc O O O O O O O O O Ba O O O Tc O O O Tc Tc O O O O O Tc O", "tags": "1110001100010010101011111100111101111010010011000101000010111001101101012222221122122222112122221221112112112121112222121212112111211111211211211111111111111111111111111111111", "positions_angstrom": [[7.098, 2.708, 10.582], [3.182, 5.178, 10.286], [0.605, 6.235, 11.032], [10.055, 2.446, 9.154], [4.059, 4.326, 6.204], [10.076, 6.903, 7.995], [3.367, 6.075, 11.581], [7.908, 1.274, 12.598], [9.13, 8.247, 6.117], [6.52, 6.773, 7.958], [8.006, 0.011, 6.049], [4.196, 8.095, 9.852], [5.602, 4.932, 6.138], [1.937, 6.441, 5.896], [1.172, 7.319, 9.964], [5.473, 0.71, 6.786], [6.284, 5.434, 12.431], [7.048, 4.171, 8.19], [7.26, 6.831, 12.25], [9.766, 10.467, 7.902], [8.971, 0.376, 10.343], [5.774, 8.325, 10.225], [4.607, 9.985, 12.756], [3.088, 0.478, 9.495], [4.858, 3.367, 9.492], [9.832, 6.895, 11.774], [3.003, 5.303, 5.358], [2.064, 6.485, 7.521], [8.945, 0.184, 11.92], [10.515, 3.527, 15.694], [2.06, 3.194, 9.363], [4.542, 5.428, 12.497], [3.913, 1.186, 6.63], [8.419, 7.636, 11.459], [6.378, 3.897, 9.69], [3.597, 7.628, 11.324], [1.79, 5.916, 12.172], [9.46, 9.825, 6.412], [6.37, 5.146, 10.735], [7.665, 1.368, 8.243], [1.809, 9.397, 6.153], [8.185, 7.754, 9.872], [6.841, 5.403, 7.135], [6.835, 9.361, 8.162], [8.445, 9.141, 12.204], [0.603, 3.314, 10.03], [6.793, 7.977, 9.017], [0.389, 10.054, 5.628], [3.007, 0.001, 5.92], [4.227, 0.863, 12.152], [3.948, 2.685, 5.911], [3.436, 4.06, 9.184], [1.074, 7.456, 8.356], [0.328, 6.162, 5.591], [9.141, 1.09, 8.918], [9.542, 6.713, 6.469], [4.132, 1.097, 10.556], [3.537, 4.511, 7.684], [3.479, 9.454, 9.376], [5.302, 2.045, 12.585], [0.155, 4.847, 10.305], [3.166, 1.264, 8.076], [1.465, 8.93, 7.716], [0.739, 2.675, 11.558], [4.142, 7.047, 8.708], [2.218, 7.992, 5.391], [10.501, 0.359, 12.446], [6.832, 2.469, 12.169], [8.254, 5.712, 6.355], [1.62, 0.54, 10.267], [6.946, 0.243, 7.292], [1.258, 1.118, 11.731], [10.328, 8.475, 26.024], [3.324, 1.977, 24.455], [8.573, 4.381, 26.45], [8.577, 0.567, 24.935], [10.322, 1.98, 24.452], [5.075, 0.567, 24.938], [3.38, 1.336, 22.289], [8.436, 5.984, 22.862], [3.324, 7.225, 24.438], [1.576, 9.619, 26.456], [5.703, 5.557, 17.209], [8.579, 9.624, 26.456], [10.326, 4.698, 24.636], [6.827, 8.476, 26.028], [6.825, 9.952, 24.646], [1.578, 5.813, 24.918], [5.162, 5.702, 22.706], [3.804, 1.778, 20.329], [5.073, 9.623, 26.461], [5.228, 0.933, 22.818], [10.331, 7.226, 24.436], [3.326, 3.231, 26.036], [6.825, 3.234, 26.032], [8.574, 1.938, 26.408], [6.951, 5.134, 21.748], [10.324, 3.232, 26.034], [10.327, 9.952, 24.64], [7.372, 3.717, 18.998], [10.297, 0.008, 21.912], [4.511, 5.8, 18.832], [5.077, 1.936, 26.412], [0.643, 3.854, 20.301], [6.519, 4.754, 15.618], [1.576, 0.566, 24.934], [2.513, 3.357, 19.927], [1.444, 5.972, 22.686], [1.576, 7.177, 26.394], [5.71, 2.541, 19.603], [1.576, 4.375, 26.452], [7.9, 5.741, 18.66], [4.925, 3.355, 15.308], [8.262, 3.442, 21.751], [6.826, 4.699, 24.63], [8.579, 7.183, 26.39], [6.821, 1.978, 24.451], [3.328, 4.696, 24.638], [3.259, 5.217, 22.332], [8.577, 5.816, 24.916], [7.732, 3.015, 15.845], [5.077, 4.38, 26.452], [2.882, 9.876, 17.905], [3.326, 8.474, 26.026], [1.556, 0.569, 22.725], [9.352, 3.133, 20.021], [1.572, 1.932, 26.409], [8.432, 9.987, 18.803], [2.799, 3.315, 22.02], [9.912, 1.347, 20.54], [6.828, 7.228, 24.438], [10.063, 8.53, 21.697], [5.773, 3.419, 21.447], [3.13, 5.331, 20.374], [5.35, 10.08, 19.162], [9.543, 7.458, 18.07], [5.08, 7.182, 26.39], [8.827, 5.834, 20.443], [7.049, 1.804, 22.307], [3.326, 9.95, 24.642], [4.142, 8.288, 15.703], [8.568, 0.562, 22.787], [5.076, 5.814, 24.917], [10.098, 6.671, 22.103], [10.742, 10.228, 17.453], [2.22, 3.679, 13.932], [5.408, 1.685, 17.601], [1.501, 0.146, 18.494], [8.345, 8.673, 17.774], [6.889, 1.253, 20.425], [2.778, 5.981, 14.938], [6.956, 7.69, 18.236], [4.15, 3.825, 18.697], [6.198, 5.818, 19.968], [5.897, 0.658, 15.118], [4.163, 7.661, 19.743], [6.266, 8.652, 21.322], [3.694, 9.83, 21.435], [6.235, 8.681, 13.977], [8.157, 9.134, 16.137], [2.624, 1.289, 12.646], [2.918, 6.578, 17.637], [4.886, 1.702, 15.963], [1.205, 10.019, 20.069], [1.37, 8.158, 15.867], [3.267, 1.253, 15.777], [2.796, 7.3, 16.037], [4.904, 9.082, 20.435], [9.345, 2.158, 17.846], [9.674, 4.546, 18.263], [6.225, 5.934, 14.151], [6.974, 3.931, 12.935], [8.248, 5.293, 16.546], [9.198, 3.518, 16.787], [1.739, 1.907, 18.505]]}, "run_times": ["melt and quench of 2 cells with the learned potential PET-MAD, 64 runs (175 atoms): 2,248 to 10,662 s each on 4 vCPUs (AMD EPYC, Intel Xeon).", "r²SCAN relaxation, 127 runs (175 atoms): 218 to 2,602 s each on 16 vCPUs (AMD EPYC, Intel Xeon).", "HSE06 single point, 2 runs (175 atoms): 895 to 1,028 s each on 16 vCPUs (AMD EPYC)."]}